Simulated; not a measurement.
{"formula": "MgNi2Ge2", "space_group": "I4/mmm", "property": "plasma frequency and Fermi velocity", "method": {"name": "r²SCAN", "program": "The DFT code and BoltzTraP2 26.3.1", "known_error": "In our tests on 28 metals, its plasma frequencies missed the measured ones by 13% in the median and were mostly too high, most of all in the magnets Fe and FeSn, at 1.7 and 2.6 times the measured."}, "notes": ["BoltzTraP2 interpolated the bands from 264 irreducible k-points. The sums over the Fermi surface are at 300 K, without spin–orbit coupling. The plasma frequency is Drude's, unscreened. All electrons are taken to have one mean free path λ, which isn't calculated. Correlations that make electrons heavier are left out."], "structure": {"cell": {"a": 3.905, "c": 9.898}, "sites": [["Mg", "2a", 0, 0, 0], ["Ni", "4d", 0, 0.5, 0.25], ["Ge", "4e", 0, 0, 0.3772]], "relaxed_in": "r²SCAN", "starting_structure": "a calculated one from the Alexandria database"}, "values": {"plasma_frequency_eV": 5.47, "rms_fermi_velocity_1e5_m_per_s": 5.79, "resistivity_times_mean_free_path_1e-16_ohm_m2": 9.98, "lowest_plasma_frequency_eV": 5.17, "highest_plasma_frequency_eV": 6.01, "resistivity_times_mean_free_path_along_best_axis_1e-16_ohm_m2": 9.64, "resistivity_times_mean_free_path_along_worst_axis_1e-16_ohm_m2": 10.2}, "ground_state": {"method": "r²SCAN", "program": "dft", "energy_above_hull_meV_per_atom": 101, "magnetic_order": "none"}, "notes_on_the_results": {"notes": ["The plasma frequency is 5.17 eV in the ab plane and 6.01 along c, with a root mean square of 5.47. On their own k-mesh, these sums have 0.51 states per eV and atom at the Fermi level.", "The resistivity times λ is 10.2 × 10⁻¹⁶ Ω m² in the ab plane and 9.64 along c, with a harmonic mean of 9.98."]}, "run_times": {"this_property": ["r²SCAN single point with band energies, 3 runs (5 atoms, 576 k-points): from 11 s (bands at 100 k-points) to 23 s (bands at 320 k-points) on 4 vCPUs (Intel Xeon), summing to 50 s.", "BoltzTraP2, band interpolation and Boltzmann transport, 2 runs (5 atoms, 4 bands): 7 s (100 irreducible k-points) and 7 s (264 irreducible k-points) on 4 vCPUs (AMD EPYC).", "Together these used 4.3 vCPU-minutes."]}}